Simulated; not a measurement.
{"formula": "LaScIr2Al", "space_group": "I-4m2", "property": "Bader charges", "method": {"name": "r²SCAN, with Bader's analysis of the density", "program": "our DFT code", "known_error": "In our tests on over 100 crystals, our DFT code's and VASP's mean charges of an element differed by 0.01 e in the median, and by about 0.3 e at most, in perchlorates, where our DFT code's match a calculation with all the electrons."}, "notes": ["A Bader charge is not an oxidation state: in a salt it's usually smaller, and in an alloy it also counts how the atoms share the space.", "Our own script averages the atoms' charges, and gives any maximum of the density on a bond between two like atoms of a non-metal or metalloid to those atoms.", "Electrons between the atoms, as in an electride, count as an atom's unless the density has a maximum there.", "The values leave out spin–orbit coupling."], "structure": {"cell": {"a": 4.162, "c": 11.729}, "sites": [["La", "2a", 0, 0, 0], ["Sc", "2c", 0, 0.5, 0.25], ["Ir", "4e", 0, 0, 0.3864], ["Al", "2d", 0, 0.5, 0.75]], "relaxed_in": "r²SCAN", "starting_structure": "a calculated one from the Alexandria database"}, "values": {"mean_charges_e": {"La": 1.57, "Sc": 1.5, "Ir": -2.36, "Al": 1.65}, "mean_basin_volumes_Å3": {"La": 21.4, "Sc": 10.6, "Ir": 30.5, "Al": 8.5}}, "ground_state": {"method": "r²SCAN", "program": "our DFT code", "energy_above_hull_meV_per_atom": 44, "magnetic_order": "none"}, "run_times": {"this_property": ["Our DFT code, r²SCAN single point with Bader charges (5 atoms, 864 k-points): 19 s on 4 vCPUs (AMD EPYC)."]}}